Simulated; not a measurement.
{"formula": "CeMn2UO8", "space_group": "I-4", "property": "relaxed structure and formation energy", "method": {"name": "r²SCAN+U (U = 1 eV on Ce, 1.7 eV on Mn and 1 eV on uranium)", "program": "dft", "known_error": "On oxides and halides of Ce and uranium in our tests, it missed measured formation enthalpies by 0.04 eV per atom on average."}, "notes": ["A learned potential took the relaxation's first steps, and DFT finished it. No distortion of lower symmetry was looked for, except any that an order of spins or orbitals brings, so the crystal may be unstable against one.", "The values with spin–orbit coupling rest on a further run, with no atom moved and the spins started along c. All the others leave it out.", "The hull is built from a list of measured and predicted phases of these elements, in the same method. Most of those were relaxed by a learned potential and then loosely by DFT, which in a few left the potential's cell as it was.", "The energies of the metals with a U, and of O₂, F₂ and Cl₂, each have a shift that is fitted to measured formation enthalpies.", "A label such as Mn1 counts that element's sites, in the structure's order.", "Our list of phases has no other structure of this formula, so none was compared.", "Uranium has no stable isotope, so this crystal is radioactive.", "The formation energy isn't corrected for spin–orbit coupling.", "In our tests on oxides, the gap in r²SCAN with a U missed measured ones by 0.5 eV on average, and was about as often too wide as too narrow.", "r²SCAN+U can choose the wrong magnetic order, or give one to a crystal that really has none."], "caution": "Some of these results are doubtful; see the notes after them.", "structure": {"cell": {"a": 5.205, "c": 10.812}, "sites": [["Ce", "2a", 0, 0, 0], ["Mn", "2b", 0, 0, 0.5], ["Mn", "2c", 0, 0.5, 0.25], ["U", "2d", 0, 0.5, 0.75], ["O", "8g", 0.1648, 0.2837, 0.5743], ["O", "8g", 0.1864, 0.7821, 0.1869]], "relaxed_in": "r²SCAN+U (U = 1 eV on Ce, 1.7 eV on Mn and 1 eV on uranium)", "before_relaxation": {"source": "a calculated one from the Alexandria database", "space_group": "I-4", "cell": {"a": 5.259, "c": 10.906}, "sites": [["Ce", "2a", 0, 0, 0], ["Mn", "2b", 0, 0, 0.5], ["Mn", "2c", 0, 0.5, 0.25], ["U", "2d", 0, 0.5, 0.75], ["O", "8g", 0.1697, 0.2835, 0.5756], ["O", "8g", 0.1913, 0.7823, 0.1857]]}}, "values": {"formation_energy_eV_per_atom": -2.689, "energy_above_hull_meV_per_atom": 155, "band_gap_eV": 0.67, "gap_is_direct": false, "least_direct_gap_eV": 0.72, "density_g_per_cm3": 6.99, "volume_Å3_per_atom": 12.2, "magnetic_order": "ferromagnetic", "kind_of_order_is_decided_in_this_method": true, "net_moment_μB_per_formula_unit": 8.0, "band_gap_with_spin_orbit_eV": 0.7, "dimensions_of_bonding": 3, "is_polar": false, "nearest_neighbours_Å": {"Mn–O": 1.89, "U–O": 2.1, "Ce–O": 2.23}, "neighbours": {"Ce": "8 O (4 at 2.23 and 4 at 2.51 Å) [CeO₈ triangular dodecahedron]", "Mn1": "4 O at 1.89 Å [MnO₄, with angles of 100 and 130°]", "Mn2": "4 O at 1.89 Å [MnO₄, with angles of 98 and 138°]", "U": "8 O (4 at 2.10 and 4 at 2.37 Å) [UO₈ triangular dodecahedron]", "O1": "1 Mn at 1.89 Å, 1 Ce at 2.23 Å and 1 U at 2.37 Å", "O2": "1 Mn at 1.89 Å, 1 U at 2.10 Å and 1 Ce at 2.51 Å"}, "shortest_distances_of_other_pairs_Å": {"Ce–Mn": 3.68, "Mn–U": 3.68, "Ce–U": 3.75, "Mn–Mn": 3.75}, "lowest_mixture_of_other_formulas": [{"formula": "Mn2UO6", "space_group": "P4_2/mnm", "share_of_atoms": 0.75, "formation_energy_eV_per_atom": -2.536, "structure_is_from": "our own calculations"}, {"formula": "CeO2", "space_group": "Fm-3m", "share_of_atoms": 0.25, "formation_energy_eV_per_atom": -3.768, "structure_is_from": "the Materials Project"}], "energy_above_that_mixture_meV_per_atom": 155}, "notes_on_the_results": {"notes": ["Through its 8 O, Ce shares edges with 4 U, and corners with 8 Mn. Through its 4 O, each Mn shares corners with 4 Ce and 4 U. Through its 8 O, U shares edges with 4 Ce, and corners with 8 Mn.", "The formation energy is relative to Ce's fitted energy, Mn's fitted energy, uranium's fitted energy and O₂'s fitted energy.", "Occupations of the f and d shells' natural orbitals, out of 1 for each spin, with U = 1 eV on Ce and 1.7 eV on Mn and 1 eV on uranium: Ce, majority 0.11, 0.10 × 2, 0.05 × 2, 0.04 × 2 and minority 0.08, 0.07 × 2, 0.04 × 2, 0.03, 0.02; Mn1, majority 0.99, 0.98, 0.97 × 2, 0.45 and minority 0.23, 0.13 × 2, 0.10, 0.07; Mn2, majority 0.99, 0.98 × 3, 0.47 and minority 0.23, 0.11 × 2, 0.10, 0.07; U, majority 0.26 × 2, 0.21, 0.18 × 2, 0.13 × 2 and minority 0.19 × 2, 0.18, 0.14 × 2, 0.11, 0.08. These 5f orbitals are found without spin–orbit coupling, which would mix them, so the real states are combinations of them.", "The electrons with a U may settle in several states, and this is the lowest that a search found in this cell.", "The band gap is indirect, from the zone-boundary point k = (0.5, 0.5, 0.5) to a point near k = (0.58, 0.28, 0.05). Both edges of the gap belong to the majority spin. The least direct gap within one spin lies at the zone-boundary point k = (0.5, 0.5, 0.5). Here k is in the reciprocal axes of the conventional cell."]}, "run_times": {"relaxation_and_ground_state": ["The learned potential PET-OMat, first guess at the structure, which DFT may not use (12 atoms): 9 s on 4 vCPUs (AMD EPYC).", "r²SCAN+U single point, 8 runs (12 atoms, spin-polarised): from 35 s (32 k-points, light settings) to 3.1 min (256 k-points) on 4 vCPUs (Intel Xeon), summing to 11 min.", "r²SCAN+U single point, 8 runs (spin-polarised): from 77 s (24 atoms, 64 k-points, light settings) to 7.5 min (48 atoms, 64 k-points) on 16 vCPUs (Intel Xeon), summing to 23 min.", "r²SCAN+U search for the lowest filling of the orbitals, 2 runs (12 atoms, 16 k-points, spin-polarised, light settings): 27 to 35 s each on 4 vCPUs (Intel Xeon).", "r²SCAN+U relaxation (12 atoms, 128 k-points, spin-polarised, 6 steps): 94 s on 16 vCPUs (Intel Xeon).", "r²SCAN+U single point with band energies, 3 runs (12 atoms, 256 k-points, spin-polarised): from 36 s (bands at 15 k-points) to 81 s (bands at 129 k-points) on 16 vCPUs (Intel Xeon), summing to 2.7 min.", "r²SCAN+U single point with band energies (12 atoms, 75 k-points, bands at 17 k-points, spin-polarised): 90 s on 4 vCPUs (Intel Xeon).", "r²SCAN+U+SOC single point with band energies (12 atoms, 75 k-points, bands at 17 k-points): 83 s on 16 vCPUs (Intel Xeon).", "Together these used 8.5 vCPU-hours."]}}